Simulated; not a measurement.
{"formula": "Al5C3N", "space_group": "P6_3mc", "property": "quasiparticle band gap", "method": {"name": "G₀W₀ from r²SCAN, without phonons or spin–orbit coupling", "program": "dft", "known_error": "In our tests on 44 semiconductors without heavy atoms, none an oxide, G₀W₀ from r²SCAN missed the measured band gap by 0.15 eV on average, and was more often too wide."}, "notes": ["The DFT code gives the quasiparticle levels, and our own scripts extrapolate them in plane waves and k-points and interpolate them onto a denser mesh of k-points.", "The remaining notes are on the crystal's structure and ground state.", "A real form can lie above another if it is made at high pressure or temperature. DFT can also misrank two forms, as r²SCAN puts rutile above anatase, and hcp Co above bcc."], "caution": "The crystal's structure or ground state is in some doubt; see the notes after the results.", "structure": {"cell": {"a": 3.289, "c": 21.682}, "sites": [["Al", "2a", 0, 0, 0], ["Al", "2a", 0, 0, 0.1883], ["Al", "2b", "1/3", "2/3", 0.0846], ["Al", "2b", "1/3", "2/3", 0.3028], ["Al", "2b", "1/3", "2/3", 0.8946], ["C", "2a", 0, 0, 0.0985], ["C", "2a", 0, 0, 0.3455], ["C", "2b", "1/3", "2/3", 0.9817], ["N", "2b", "1/3", "2/3", 0.218]], "relaxed_in": "r²SCAN", "starting_structure": "a measured one from the Crystallography Open Database"}, "values": {"band_gap_eV": 1.98, "gap_type": "indirect", "valence_top_at": "A", "conduction_bottom_at": "M", "least_direct_gap_eV": 2.78, "least_direct_gap_at": "M", "numerical_error_eV": 0.07, "quasiparticle_weight_at_valence_top": 0.78, "quasiparticle_weight_at_conduction_bottom": 0.81, "gap_between_the_same_states_in_r²SCAN_eV": 1.16, "gap_between_the_same_states_with_bare_exchange_eV": 7.7}, "measured": ["Measured on Al5C3N (alloy, P63/mmc): band gap 2.2 eV."], "ground_state": {"method": "r²SCAN", "program": "dft", "energy_above_hull_meV_per_atom": 55, "band_gap_eV": 1.15, "magnetic_order": "none"}, "notes_on_the_results": {"notes": ["On 98 k-points, with the screening and the empty bands cut off at 100 eV, G₀W₀'s gap is an unconverged 1.67 eV. Extrapolating the mesh, from 49 and 98 points, changes that by 0.00 eV. Extrapolating the basis, by runs with harder PAW files and cutoffs of up to 260 eV on a coarser mesh, and by a remainder that is fitted to higher cutoffs in small cells, changes it by +0.31 eV. An edge lies between the mesh's points, where the correction is interpolated. The numerical error is about ±0.07 eV, mostly from the basis.", "The remaining notes are on the crystal's structure and ground state.", "Another structure of this formula, one from the Materials Project in space group P6_3/mmc, lies 9 meV per atom below the crystal."]}, "run_times": {"this_property": ["G₀W₀@r²SCAN quasiparticle energies with their ground state, 4 runs (18 atoms): from 15 s (9 k-points, 493 bands, 100 eV screening cutoff) to 72 s (9 k-points, 1,050 bands, 165 eV screening cutoff) on 4 vCPUs (AMD EPYC), summing to 3.0 min.", "G₀W₀@r²SCAN quasiparticle energies with their ground state, 2 runs (18 atoms): 82 s (9 k-points, 2,006 bands, 260 eV screening cutoff) and 2.5 min (98 k-points, 493 bands, 100 eV screening cutoff) on 16 vCPUs.", "r²SCAN single point with band energies (18 atoms, 98 k-points, bands at 16 k-points): 13 s on 4 vCPUs (AMD EPYC).", "Together these used 74 vCPU-minutes."]}}